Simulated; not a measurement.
{"formula": "CeNiAsO", "space_group": "P4/nmm", "property": "plasma frequency and Fermi velocity", "method": {"name": "r²SCAN", "program": "The DFT code and BoltzTraP2 26.3.1", "known_error": "In our tests on 28 metals, its plasma frequencies missed the measured ones by 13% in the median and were mostly too high, most of all in the magnets Fe and FeSn, at 1.7 and 2.6 times the measured."}, "notes": ["BoltzTraP2 interpolated the bands from 1560 irreducible k-points. The sums over the Fermi surface are at 300 K, without spin–orbit coupling, averaged over magnetic domains. The plasma frequency is Drude's, unscreened. All electrons are taken to have one mean free path λ, which isn't calculated. Correlations that make electrons heavier are left out.", "These are the figures of the magnetic order that is given, and can change much with that order.", "Where Ce's 4f states lie at the Fermi level, their correlation can make the real velocity and plasma frequency far lower.", "The remaining notes are on the crystal's structure and ground state.", "r²SCAN leaves the 4f electron of trivalent Ce at the Fermi level, which can make an insulator a metal. A partly filled 4f shell has several states in r²SCAN, and a calculation can end in one that is up to 0.1 eV per atom above the lowest.", "r²SCAN can give a metal moments that are too large, or that the real one lacks, and can choose the wrong order."], "caution": "Some of these results are doubtful; see the notes after them.", "values": {"plasma_frequency_eV": 2.3, "rms_fermi_velocity_1e5_m_per_s": 1.93, "resistivity_times_mean_free_path_1e-16_ohm_m2": 20.0, "lowest_plasma_frequency_eV": 0.92, "highest_plasma_frequency_eV": 2.74, "resistivity_times_mean_free_path_along_best_axis_1e-16_ohm_m2": 14.6, "resistivity_times_mean_free_path_along_worst_axis_1e-16_ohm_m2": 76.7}, "structure": {"origin_choice": 2, "cell": {"a": 4.005, "c": 8.124}, "sites": [["Ce", "2c", 0.25, 0.25, 0.3502], ["Ni", "2a", 0.75, 0.25, 0], ["As", "2c", 0.25, 0.25, 0.8533], ["O", "2b", 0.75, 0.25, 0.5]], "relaxed_in": "r²SCAN", "starting_structure": "a calculated one from the Materials Project"}, "ground_state": {"method": "r²SCAN", "program": "dft", "energy_above_hull_meV_per_atom": 0, "magnetic_order": "antiferromagnetic"}, "notes_on_the_results": {"notes": ["Those differ slightly, which adds to the error of any difference between the runs, and can by itself fail a check.", "The plasma frequency is 2.74 eV in the ab plane and 0.92 along c, with a root mean square of 2.30. On their own k-mesh, these sums have 0.89 states per eV and atom at the Fermi level.", "The resistivity times λ is 14.6 × 10⁻¹⁶ Ω m² in the ab plane and 76.7 along c, with a harmonic mean of 20.0.", "The remaining notes are on the crystal's structure and ground state.", "In its magnetic order, a distortion strains the crystal by up to 0.3%, which is averaged out in the structure that is given."]}, "run_times": {"this_property": ["r²SCAN single point with band energies, 16 runs (16 atoms, 384 k-points, spin-polarised): from 38 s (bands at 281 k-points) to 3.9 min (bands at 390 k-points) on 16 vCPUs, summing to 29 min.", "r²SCAN single point with band energies, 11 runs (16 atoms, 384 k-points, spin-polarised): from 3.6 min (bands at 218 k-points) to 8.7 min (bands at 390 k-points) on 16 vCPUs, summing to 67 min.", "BoltzTraP2, band interpolation and Boltzmann transport, 4 runs (16 atoms, 20 bands): from 5 s (82 irreducible k-points) to 15 s (1,560 irreducible k-points) on 4 vCPUs (AMD EPYC), summing to 31 s.", "Together these used 25 vCPU-hours."]}}